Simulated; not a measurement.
{"formula": "CsSc(HPO4)2", "space_group": "P2_1/c", "property": "refractive index and optical absorption", "method": {"name": "r²SCAN by independent particles, moved to HSE06's gap, without excitons, local fields, phonons or spin–orbit coupling", "program": "dft", "known_error": "In our tests on 54 crystals with direct gaps over 1.2 eV, it missed the refractive index measured below the gap by 3% on average, while Abbe numbers were about a quarter too high, and absorption near the edge was often only half the measured."}, "notes": ["The onsets share the error of HSE06's gap. In our tests on 19 crystals other than halides to which it gave over 6 eV, HSE06 missed the measured gap, mostly an edge of absorption, by 0.65 eV on average, and was usually too narrow.", "The remaining notes are on the crystal's structure and ground state.", "The gap in r²SCAN is typically 20 to 30% too narrow, by our tests."], "structure": {"cell": {"a": 5.375, "b": 9.2, "c": 14.684, "beta": 94.25}, "sites": [["Cs", "4e", 0.2355, 0.0032, 0.3899], ["Sc", "4e", 0.2503, 0.0362, 0.8487], ["H", "4e", 0.2403, 0.7061, 0.5449], ["H", "4e", 0.3326, 0.1979, 0.6714], ["P", "4e", 0.2191, 0.1522, 0.0611], ["P", "4e", 0.2714, 0.7453, 0.191], ["O", "4e", 0.0501, 0.6152, 0.4201], ["O", "4e", 0.064, 0.6489, 0.7091], ["O", "4e", 0.2378, 0.5966, 0.2331], ["O", "4e", 0.2438, 0.1758, 0.9599], ["O", "4e", 0.2595, 0.7084, 0.0839], ["O", "4e", 0.2803, 0.1915, 0.6053], ["O", "4e", 0.4063, 0.0443, 0.1036], ["O", "4e", 0.4694, 0.193, 0.7805]], "relaxed_in": "r²SCAN", "starting_structure": "a measured one from the Crystallography Open Database"}, "values": {"refractive_index_at_long_wavelengths": 1.62, "electronic_permittivity": 2.62, "refractive_index_at_589_nm": 1.63, "refractive_index_at_589_nm_by_polarisation": {"at 36° from c": 1.63, "along b": 1.63, "at 40° from a": 1.64}, "birefringence_at_long_wavelengths": 0.017, "birefringence_at_589_nm": 0.018, "abbe_number": 68, "onset_of_direct_absorption_at_1_per_μm_eV": 7.19, "onset_above_band_gap_eV": 0.06, "onset_of_direct_absorption_at_10_per_μm_eV": 7.3, "direct_absorption_at_589_nm_per_μm": 0, "efficiency_of_an_ideal_solar_cell_0.5_μm_thick_by_direct_absorption_percent": 0.0}, "ground_state": {"method": "r²SCAN", "program": "dft", "energy_above_hull_meV_per_atom": 0, "magnetic_order": "none"}, "notes_on_the_results": {"notes": ["Every transition is moved up by 1.52 eV, which makes the least direct gap 7.13 eV, as in HSE06. That is also its band gap.", "The transition across r²SCAN's least direct gap, at Γ, is forbidden or nearly so: its Kane energy 2|p|²/m is under 0.01 eV. The first transition at that point whose mean Kane energy is 1 eV or more lies 0.21 eV higher.", "The polarisations' onsets lie close together: their spread, from where one reaches 1 per μm to where all do, is 0.08 eV.", "Up to 14 eV, the mean ε₂, smoothed by 0.1 eV, has peaks of 1.8 at 7.7 eV and 2.2 at 10.7 eV."]}, "run_times": {"this_property": ["HSE06 single point with band energies (56 atoms, 8 k-points, bands at 4 k-points): 29 s on 32 vCPUs (AMD EPYC).", "r²SCAN single point with independent-particle optics (56 atoms, 30 k-points, 349 bands, k·p interpolation between the k-points): 78 s on 16 vCPUs (AMD EPYC).", "r²SCAN single point with independent-particle optics (56 atoms, 30 k-points, 1 k-point for the optics, 130 empty bands): 35 s on 16 vCPUs (AMD EPYC).", "Together these used 46 vCPU-minutes."]}}